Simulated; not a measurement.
{"formula": "Ca2Au3Ga2", "space_group": "Cmcm", "property": "optical response and colour of a metal", "method": {"name": "r²SCAN", "program": "dft", "known_error": "In our tests on 21 metals, its reflectance near 633 nm missed the measured one by 4 percentage points in the median, but by 19 to 28 in copper, TiN and AuAl₂, and in an earlier test by 38 in VN."}, "notes": ["The spectrum is that of independent particles, without local fields or spin–orbit coupling. The free electrons' damping isn't calculated, but taken as 0.1 eV. The transitions between bands are smeared by 0.1 eV, and their lifetimes, which would smooth peaks and dips, are left out.", "A reflectance is a flat surface's at normal incidence, and the colour is that of its mirror reflection in daylight. They and ε are means over polarisations. The film is free-standing and has that mean ε, and the sunlight is AM1.5G. The sphere is far smaller than the wavelength, and a value for a range is a mean over photon energy.", "r²SCAN puts the filled d bands of Au too high, so any transitions from them begin too low, in a true metal by some tenths of an eV.", "The lowest plasmon is taken as the first energy at which ε₁ rises through zero with an ε₂ under 2, or under 5 if that zero is sharp. The strongest peak of energy loss can lie far higher. Over 8 eV ε₁ often grazes zero, so the plasmon can be many eV wide, and another zero could have counted. Its energy hasn't been tested against measurement."], "structure": {"cell": {"a": 4.235, "b": 19.255, "c": 7.352}, "sites": [["Ca", "4c", 0, 0.0539, 0.25], ["Ca", "4c", 0, 0.8457, 0.25], ["Au", "4c", 0, 0.2222, 0.25], ["Au", "8f", 0, 0.4337, 0.0555], ["Ga", "8f", 0, 0.3064, 0.5548]], "relaxed_in": "r²SCAN", "starting_structure": "a calculated one from the Alexandria database"}, "values": {"unscreened_plasma_energy_of_free_electrons_eV": 3.94, "least_unscreened_plasma_energy_over_polarisations_eV": 3.51, "polarisation_of_plasmon_and_onset": "along a", "lowest_plasmon_eV": 11.96, "interband_onset_eV": null, "reflectance_percent": {"450 nm": 51, "550 nm": 54, "633 nm": 59, "650 nm": 60}, "permittivity_at_633_nm": {"ε1": -8.3, "ε2": 13}, "interband_ε2": {"0.5 eV": 86, "0.75 eV": 57, "1 eV": 37, "1.25 eV": 25, "1.5 eV": 20, "2 eV": 12, "3 eV": 9.9, "5 eV": 4.9}, "plasmonic_quality_−ε1/ε2_at_633_nm": 0.61, "colour_CIELAB": {"L*": 79, "a*": 1, "b*": 3, "C*": 3}, "sunlight_absorbed_by_an_opaque_piece_percent": 36, "daylight_through_a_10_nm_film_percent": 34, "width_of_hyperbolic_range_eV": 0.0, "absorption_of_a_small_sphere_in_water_um2_per_um3": {"400 to 700 nm": 22, "700 to 1350 nm": 5.8}, "mean_interband_ε2_from_800_to_2500_nm": 41}, "ground_state": {"method": "r²SCAN", "program": "dft", "energy_above_hull_meV_per_atom": 17, "magnetic_order": "none"}, "notes_on_the_results": {"notes": ["The free electrons' plasma energy is 3.94 eV (4.5 along a, 3.5 along b and 3.8 along c). The plasmon is given for light polarised along a, where the crystal conducts best. That polarisation's ε₁ first rises through zero at 2.15 eV, but with an ε₂ of 8.2 that is too damped to count as a plasmon. The lowest zero that is sharp, or has little loss, is the plasmon at 11.96 eV.", "For light polarised along a, the ε₂ of the transitions between bands is already over 1 at 0.3 eV, the lowest energy that is looked at, so no onset is given. A clear window, in which it stays under 1 just above the plasmon, is looked for only where the plasmon lies under 5 eV.", "At 633 nm, by axis, ε is −3.2 + 8.0i along a, −17 + 19i along b and −5.0 + 13i along c. Depending on the polarisation, it reflects 49% along a, 73% along b and 56% along c, a contrast of 24 points.", "The absorption of a small sphere of it in water has no strong, clear peak between 0.5 and 5 eV, but rises to 100 μm² per μm³ by 5 eV. The sphere's plasmon needs ε₁ near −3.5 and a small ε₂.", "From 2.16 eV to 3.05 eV, ε₁ is negative for one polarisation and positive for another, and that is the widest of several such stretches. But to count as hyperbolic it has to be larger in size than ε₂ in both, and no such range is 0.05 eV wide. Within that stretch it comes nearest at 2.68 eV, where ε is 2.4 + 9.7i along a, −7.3 + 8.7i along b and −4.4 + 12i along c."]}, "run_times": {"this_property": ["r²SCAN single point with independent-particle optics (14 atoms, 200 k-points, 100-point k-mesh for the optics, 211 bands, k·p interpolation between the k-points): 2.7 min on 4 vCPUs (AMD EPYC)."]}}